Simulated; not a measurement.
{"fragment": "BN", "formula": "BN", "face": "Al₃Ta(110)", "about": "Part of a survey of atoms and small clusters of C, B, Si and P, some with N or O, which a precursor or co-reactant might leave in the thermal atomic layer deposition of Al3Ta on itself. The slab was cut from the crystal at rev-vdW-DF2's lattice (a = 3.846, c = 8.550 Å), and is 8.1 Å thick, with its lowest 57% of atoms held and Al outermost. In rev-vdW-DF2 it had the lowest surface energy of 23 endings of 9 low-index faces that aren't polar, each in its smallest cell, at chemical potentials midway between those of the film's equilibria with its two neighbouring solids. In rev-vdW-DF2's tests of this slab with Cl, CO and an adatom, a finer k-mesh than the energies' moved an energy of adsorption by up to 0.01 eV (0.7%), a wider cell (where the site was the same) by 0.01 eV (0.6%), and more held layers by 0.04 eV (2.3%), where the percentages are of those energies' mean size.", "method": "Plane-wave PAW DFT. rev-vdW-DF2 made the structures and vibrations, from starts that learned potentials proposed, and r²SCAN+rVV10, optB88-vdW and RPBE are single points on those structures. optB88-vdW is close kin to rev-vdW-DF2, so their agreement shows little, and RPBE has no dispersion, so it binds large fragments too weakly. A star marks what is adsorbed. Each fragment is alone in its cell on a clean face, where a film that grows is crowded and rough. Energies are electronic, with no zero-point energy unless they say so. The slab is Al66Ta18, with its lowest 48 atoms held, in a cell of 1.40 nm² by 22.5 Å, with a dipole correction. Its k-mesh is 2×2 shifted for structures and 3×3 for energies, which are extrapolated from a Gaussian smearing of 0.2 eV. Each energy had a search for lower electronic states. rev-vdW-DF2's also tested for a magnet, and the other methods have spin only where it found one. Free molecules and solids were relaxed in rev-vdW-DF2 too, in cells and meshes of their own, and each method has one cutoff for them and the slab. Atoms count as bonded within 1.22 times the sum of their covalent radii plus 0.1 Å, and hollows of different stacking aren't told apart. Wavenumbers are with the slab held still, so by the reduced mass the stretch of a bond to one of its atoms is too low, by up to about half where that atom is much the lighter.", "search": "The learned potential PET-MAD relaxed 40 starts, which were made by docking it at random sites. It then tried 16 changes to the lowest. Another learned potential relaxed 48 more starts. DFT relaxed 4 of the proposed structures.", "known_errors": ["Against 9 binding energies of H, O and small molecules on Ru, Rh and Ir, derived from measurements, the mean absolute error was 0.33 eV (29% of the mean size) in rev-vdW-DF2, 0.49 (43%) in r²SCAN+rVV10, 0.33 (29%) in optB88-vdW and 0.29 (25%) in RPBE. In rev-vdW-DF2, all of them were too strong. RPBE's error is mostly that of NH₃ and two alkanes, which it binds too weakly or not at all. In rev-vdW-DF2, 7 differences between them of over 0.2 eV (0.61 on average) were 25% off, and 100% had the right sign. So rev-vdW-DF2 missed our pass mark (0.2 eV and 25%, with differences under 50% off and 85% right in sign). Trends between faces are barely tested. No measured case had a halogen, a precursor or a large ligand, or was on Mo or a compound.", "No measured case had B, Si, P, a bare cluster or a C–C scission, and the error in an energy of formation grows with each atom.", "A random 75 early fragments were searched again, about three times as hard and from another seed. In rev-vdW-DF2 that found a state over 0.1 eV lower (3% of a mean formation energy) in 6 of them, by at most 0.8 eV. The larger ones among them had had about 50 to 65 starts on PET-MAD, where later ones have 112."], "formation_energy_eV": {"reaction": "BH3(g) + NH3(g) → BN* + 3 H2(g)", "rev-vdW-DF2": -0.92, "r²SCAN+rVV10": -0.82, "optB88-vdW": -0.95, "RPBE": -0.39, "range": "0.56 eV, 73% of their mean size (0.13 eV without RPBE)", "signs": "agree"}, "in_rev-vdW-DF2": {"bonded": "B to 2 Al and 1 Ta; N to 2 Al", "bonds_to_the_slab_Å": {"B1–Ta(s)": [2.18], "B1–Al(s)": [2.22, 2.22], "N2–Al(s)": [1.96, 1.96]}, "own_bonds_Å": {"B1–N2": 1.35}, "bader_charge_e": -1.89, "bader_charges_e": {"B1": 0.44, "N2": -2.33}, "work_function_eV": {"clean": 4.01, "with_it": 4.18}, "d_band_centre_of_the_bonded_atoms_when_clean_eV": 0.47, "largest_move_of_a_slab_atom_Å": 0.33, "wavenumbers_cm-1": "333 363 405 480 492 1355", "poses_and_their_eV_above_it_on_the_structures_mesh": [["B to 2 Al and 1 Ta; N to 2 Al", 0.0], ["B to 2 Al and 1 Ta; N to 2 Al and 1 Ta", 0.27], ["B to 3 Al and 1 Ta; N to 2 Al", 0.32]], "structure_Å": "B1 0.00 0.00 0.73; N2 0.00 1.17 1.41; Ta(s) 0.00 -0.87 -1.27; Al(s) -1.47 1.57 0.18; Al(s) 1.47 1.58 0.19"}, "run_times": ["a search for a fragment's poses with the learned potential PET-MAD (86 atoms): 131 s on 16 vCPUs (AMD EPYC).", "relaxations with a learned potential, and not DFT (86 atoms): 3 s on one shared H100.", "rev-vdW-DF2 relaxation of a slab, 5 runs (84 to 86 atoms): 35 to 103 s each on 16 vCPUs (AMD EPYC, Intel Xeon).", "rev-vdW-DF2 single point on a slab, with a search for lower electronic states, 3 runs (84 to 86 atoms): 15 to 202 s each on 16 vCPUs (AMD EPYC).", "r²SCAN+rVV10 single point on a slab, with a search for lower electronic states, 2 runs (84 to 86 atoms): 89 to 168 s each on 16 vCPUs (AMD EPYC).", "optB88-vdW single point on a slab, with a search for lower electronic states, 2 runs (84 to 86 atoms): 40 to 43 s each on 16 vCPUs (AMD EPYC).", "RPBE single point on a slab, with a search for lower electronic states, 2 runs (84 to 86 atoms): 25 to 42 s each on 16 vCPUs (AMD EPYC).", "rev-vdW-DF2 force constants of an adsorbate by finite differences in the DFT code (86 atoms): 256 s on 16 vCPUs (Intel Xeon)."]}